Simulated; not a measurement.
{"formula": "CsMgGaF6", "space_group": "Imma", "property": "spin–orbit splittings at the band edges", "method": {"name": "r²SCAN with spin–orbit coupling", "program": "dft", "known_error": "In our tests on 11 semiconductors with no atom heavier than tellurium, r²SCAN's split-off energies were typically 5% under the measured ones (in Carrier and Wei, arXiv:cond-mat/0403409), while its gaps are usually too narrow, and its spin splittings have had only one test against measurement (Sakano et al., arXiv:1205.3005)."}, "notes": ["The bands, and so the gap, were made self-consistent with spin–orbit coupling, with no atom moved.", "The crystal has an inversion, which with time reversal keeps every level twofold, so no band's spins are split.", "Coordinates of k are in the reciprocal axes of the conventional cell.", "The remaining notes are on the crystal's structure and ground state.", "The gap of a halide in r²SCAN is typically 25 to 35% too narrow, by our tests."], "structure": {"cell": {"a": 7.225, "b": 7.267, "c": 10.231}, "sites": [["Cs", "4e", 0, 0.25, 0.6179], ["Mg", "4c", 0.25, 0.25, 0.25], ["Ga", "4a", 0, 0, 0], ["F", "4e", 0, 0.25, 0.32], ["F", "4e", 0, 0.25, 0.9362], ["F", "16j", 0.1853, 0.0528, 0.1219]], "relaxed_in": "r²SCAN", "starting_structure": "a calculated one from the Materials Project"}, "values": {"r²SCAN_gap_without_the_coupling_eV": 6.79, "r²SCAN_gap_with_the_coupling_eV": 6.79, "valence_top_at": "near k = (0.58, 0, 0)", "conduction_bottom_at": "Γ", "valence_spin_splitting_meV": 0, "valence_spin_splitting_coefficient_α_eV_Å": 0, "conduction_spin_splitting_meV": 0, "conduction_spin_splitting_coefficient_α_eV_Å": 0}, "ground_state": {"method": "r²SCAN", "program": "dft", "energy_above_hull_meV_per_atom": 0, "magnetic_order": "none"}, "notes_on_the_results": {"notes": ["Without the coupling, neither edge is a threefold level that lies clear of the other bands, so no split-off energy is given."]}, "run_times": {"this_property": ["r²SCAN+SOC single point with band energies (18 atoms, 48 k-points, with a search for the band edges over many further k-points): 21 s on 16 vCPUs (Intel Xeon)."]}}